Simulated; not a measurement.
{"formula": "BaAu2Si2", "space_group": "Fddd", "property": "Bader charges", "method": {"name": "r²SCAN, with Bader's analysis of the density", "program": "our DFT code", "known_error": "In our tests on over 100 crystals, our DFT code's and VASP's mean charges of an element differed by 0.01 e in the median, and by about 0.3 e at most, in perchlorates, where our DFT code's match a calculation with all the electrons."}, "notes": ["A Bader charge is not an oxidation state: in a salt it's usually smaller, and in an alloy it also counts how the atoms share the space.", "Our own script averages the atoms' charges, and gives any maximum of the density on a bond between two like atoms of a non-metal or metalloid to those atoms.", "Electrons between the atoms, as in an electride, count as an atom's unless the density has a maximum there.", "The values leave out spin–orbit coupling."], "values": {"mean_charges_e": {"Ba": 1.36, "Au": -1.05, "Si": 0.36}, "mean_basin_volumes_Å3": {"Ba": 26.6, "Au": 27.4, "Si": 16.8}}, "structure": {"origin_choice": 2, "cell": {"a": 6.716, "b": 11.548, "c": 11.858}, "sites": [["Ba", "8a", 0.125, 0.125, 0.125], ["Au", "16f", 0.125, 0.4282, 0.125], ["Si", "16g", 0.125, 0.125, 0.5191]], "relaxed_in": "r²SCAN", "starting_structure": "a calculated one from the Alexandria database"}, "ground_state": {"method": "r²SCAN", "program": "our DFT code", "energy_above_hull_meV_per_atom": 36, "magnetic_order": "none"}, "run_times": {"this_property": ["Our DFT code, r²SCAN single point with Bader charges (10 atoms, 360 k-points): 32 s on 4 vCPUs (AMD EPYC)."]}}